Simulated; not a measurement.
{"material": "amorphous Zr₀.₇Al₀.₃O₁.₈₅ on monolayer WS₂", "family": "amorphous insulators on monolayer channels", "design": {"channel": "WS2", "host": "Zr", "guest": "Al", "share": 0.3, "nitrogen": 0}, "what": "one periodic stack of amorphous Zr₀.₇Al₀.₃O₁.₈₅ and monolayer WS₂, with two interfaces", "formula": "Al12W12Zr28H8O78S24", "method": "A stack is periodic, with one perfect trigonal prismatic sheet of 12 formula units between the two faces of a film of the insulator. The film was melted and quenched alone by the learned potential PET-MAD, with every mass set to 25 u, and four hydrogens on each face, which extra anions balance (two H₂O in an oxide). Restraints kept it within 21 Å, the anions apart, and each hydrogen on an anion near its face. That potential, with D3's dispersion, laid the sheet on the film and set the stack's height. Then r²SCAN+rVV10 relaxed its atoms for up to about eight steps at Γ, and r²SCAN at one other k-point lined up the sheet and the film's middle by the potentials at their atoms. The insulator's edges are medians over 6 cells of the glass alone, which PET-MAD quenched and r²SCAN relaxed. They are from PBE0 with 1/ε∞ of exact exchange, in one snapshot of PET-MAD's zero-point and 300 K vibrations. The sheet is cut from the 2H crystal, as r²SCAN+rVV10 relaxes that. Its edges are the free sheet's in HSE06, each moved as spin–orbit coupling moves r²SCAN's. The code is our DFT code, but for the crystal, the spin–orbit shifts and the glass's ε∞, which are VASP's.", "check_against_measurements": {"summary": "This method failed its check, against 20 barriers for holes by photoemission on MoS₂ and WS₂ of one or more layers. A change of insulator was 1.31 eV off (root mean square), where 0.5 was allowed and predicting no change gives 1.28. The values were 1.0 eV off, and the worst, one each of TiO₂ and ZnO, 2.5 eV. Three changes of channel on silica were 0.95 eV off, against 0.57. Six conduction edges by internal photoemission were from 0.4 eV too low to 1.4 eV too high. These figures are from before hydrogen was tethered to the anions in the melt. The channel's gap, which the barrier for electrons subtracts, is unchecked, as are the density, the permittivity and the bonds.", "properties": {}}, "caveats": ["The barriers rest on the dipoles of the film's faces, which the potential and the assumed amount of hydrogen set, and the standard errors leave that out. The potential feels no long-range field, and nothing keeps a film unpolarised. So a stack's barriers are for the film's middle, between faces whose own can differ by 2 eV. An insulator that is grown on a sheet may meet it quite differently, and its screening of the sheet's gap isn't included.", "A stack has a gap if r²SCAN gives it over 0.3 eV at its one k-point. The others are averaged in, and the mean is unsound if they are the majority.", "By our own rule, a cell is partly crystallised if its cations' strongest Bragg peak is over half a perfect crystal's. Glassy ones have 0.15 to 0.4 of it, and some lie between.", "The hybrid's gaps of these glasses can miss those of real films by about 2 eV either way. Silica's is 9.9 eV against a measured 8.9 (Afanas'ev and Stesmans, 2000).", "The quick quench leaves defects in some films, such as molecules of water, or silicon with under four anions."], "against_photoemission": "This very pair wasn't compared. In the check's ZrO₂ on monolayer WS₂, the barrier for holes is 0.57 eV below one group's measured value. This design may miss by another amount.", "this_stack": {"electron_barrier_ev": 1.766, "hole_barrier_ev": 2.174, "r2scan_gap_at_one_k_point_ev": 2.505}, "mean_of_all_stacks": {"electron_barrier_ev": 1.855, "hole_barrier_ev": 2.085, "percent_with_a_gap": 100.0}, "partly_crystallised": false, "strongest_bragg_peak_of_the_cations": 0.171, "closest_pair_across_without_hydrogen": {"atoms": "S–O", "angstrom": 3.04}, "hydrogens_on_no_anion": 0, "oxygens_with_two_or_more_hydrogens": 0, "quench_ps": 13.8, "structure_from_learned_potential": {"lattice_angstrom": [[10.97, 0.0, 0.0], [-5.485, 9.5, 0.0], [0.0, 0.0, 26.866]], "sites_fractional": [["W", 0.1749, 0.6677, 0.0563], ["S", 0.8419, 0.3344, 0.9982], ["S", 0.8415, 0.335, 0.1144], ["W", 0.3415, 0.001, 0.0562], ["S", 0.0086, 0.6681, 0.9981], ["S", 0.0082, 0.668, 0.1144], ["W", 0.1749, 0.1674, 0.0562], ["S", 0.8421, 0.8354, 0.9983], ["S", 0.842, 0.8349, 0.1147], ["W", 0.3421, 0.5023, 0.0561], ["S", 0.0087, 0.1682, 0.9984], ["S", 0.0091, 0.1688, 0.1144], ["W", 0.5086, 0.8348, 0.0565], ["S", 0.1753, 0.5013, 0.9981], ["S", 0.1759, 0.5015, 0.1145], ["W", 0.5098, 0.3346, 0.0557], ["S", 0.1748, 0.0013, 0.9981], ["S", 0.1753, 0.0021, 0.1144], ["W", 0.6753, 0.6685, 0.0562], ["S", 0.3415, 0.3341, 0.9985], ["S", 0.3438, 0.3361, 0.1132], ["W", 0.8416, 0.0011, 0.0566], ["S", 0.5087, 0.6686, 0.9982], ["S", 0.5083, 0.6678, 0.1144], ["W", 0.6748, 0.1677, 0.0563], ["S", 0.3418, 0.8341, 0.9982], ["S", 0.3415, 0.8346, 0.1144], ["W", 0.8417, 0.5014, 0.0562], ["S", 0.5083, 0.1672, 0.9979], ["S", 0.508, 0.1683, 0.1142], ["W", 0.0084, 0.8347, 0.0563], ["S", 0.6755, 0.5022, 0.9978], ["S", 0.6749, 0.5015, 0.1141], ["W", 0.0087, 0.3353, 0.0564], ["S", 0.6754, 0.0011, 0.9984], ["S", 0.6751, 0.0017, 0.1148], ["O", 0.3337, 0.6515, 0.3282], ["Al", 0.4166, 0.2921, 0.7428], ["O", 0.0865, 0.8564, 0.7063], ["O", 0.4431, 0.3598, 0.6799], ["Al", 0.7522, 0.8172, 0.6892], ["Zr", 0.6677, 0.4518, 0.6695], ["Zr", 0.5049, 0.5218, 0.5601], ["Al", 0.1716, 0.508, 0.7392], ["O", 0.4831, 0.4565, 0.4893], ["O", 0.2974, 0.7815, 0.4387], ["O", 0.6625, 0.7236, 0.5412], ["O", 0.137, 0.2371, 0.4078], ["O", 0.3148, 0.5521, 0.4166], ["Zr", 0.946, 0.1484, 0.7401], ["O", 0.4146, 0.1009, 0.6085], ["Zr", 0.6259, 0.3441, 0.3206], ["O", 0.0849, 0.3252, 0.5997], ["O", 0.6939, 0.3842, 0.3881], ["Zr", 0.1875, 0.6338, 0.3769], ["Zr", 0.896, 0.8425, 0.5218], ["O", 0.8498, 0.132, 0.6663], ["O", 0.6226, 0.4442, 0.5912], ["O", 0.3008, 0.106, 0.7386], ["O", 0.3231, 0.5714, 0.5148], ["Zr", 0.2733, 0.329, 0.4669], ["Zr", 0.2704, 0.183, 0.3567], ["O", 0.8096, 0.4636, 0.8187], ["O", 0.6972, 0.6401, 0.7068], ["O", 0.6068, 0.3817, 0.7533], ["O", 0.6012, 0.8449, 0.6779], ["O", 0.4179, 0.8333, 0.5875], ["O", 0.7962, 0.8327, 0.6265], ["O", 0.2665, 0.5617, 0.7933], ["Zr", 0.7953, 0.3457, 0.7531], ["Zr", 0.2478, 0.3313, 0.6478], ["O", 0.8426, 0.9413, 0.4652], ["O", 0.8731, 0.6431, 0.5369], ["Zr", 0.2518, 0.1077, 0.5646], ["O", 0.0249, 0.4759, 0.4585], ["Zr", 0.2764, 0.0052, 0.6714], ["Zr", 0.0339, 0.6723, 0.6665], ["Al", 0.3929, 0.6958, 0.4624], ["O", 0.9918, 0.3728, 0.7482], ["O", 0.8766, 0.9337, 0.7309], ["O", 0.1249, 0.243, 0.7047], ["O", 0.1615, 0.8415, 0.6188], ["Al", 0.232, 0.7806, 0.571], ["O", 0.989, 0.2409, 0.2718], ["O", 0.3122, 0.9505, 0.5339], ["Zr", 0.6225, 0.4684, 0.4375], ["O", 0.1788, 0.9315, 0.8284], ["O", 0.5975, 0.0635, 0.5182], ["O", 0.234, 0.2719, 0.2142], ["O", 0.6441, 0.0611, 0.6109], ["O", 0.0871, 0.3021, 0.4949], ["O", 0.0253, 0.6797, 0.3967], ["O", 0.5905, 0.61, 0.3926], ["O", 0.4866, 0.1329, 0.4436], ["O", 0.0435, 0.1121, 0.7952], ["O", 0.9282, 0.7634, 0.8018], ["O", 0.9201, 0.8627, 0.3591], ["O", 0.7014, 0.8901, 0.3517], ["O", 0.4078, 0.3538, 0.4007], ["Al", 0.6493, 0.2049, 0.475], ["O", 0.814, 0.947, 0.2479], ["O", 0.8773, 0.1691, 0.359], ["O", 0.2883, 0.5127, 0.6904], ["O", 0.2826, 0.3587, 0.3137], ["O", 0.78, 0.3268, 0.2927], ["O", 0.2049, 0.1255, 0.6385], ["O", 0.3505, 0.4855, 0.8979], ["O", 0.3217, 0.3263, 0.5706], ["O", 0.8575, 0.5351, 0.6274], ["Zr", 0.7447, 0.8067, 0.4071], ["O", 0.1062, 0.0941, 0.3064], ["O", 0.4152, 0.926, 0.6865], ["Zr", 0.9814, 0.2867, 0.423], ["Zr", 0.1135, 0.4713, 0.5379], ["Zr", 0.2971, 0.9753, 0.4571], ["O", 0.795, 0.66, 0.4485], ["Zr", 0.6309, 0.0571, 0.6868], ["Al", 0.489, 0.0184, 0.5717], ["Zr", 0.3543, 0.706, 0.6591], ["O", 0.2053, 0.991, 0.3911], ["O", 0.4654, 0.6271, 0.6143], ["Zr", 0.8725, 0.1891, 0.5943], ["Al", 0.0637, 0.8353, 0.3651], ["O", 0.5756, 0.5003, 0.2991], ["Zr", 0.9742, 0.636, 0.4706], ["O", 0.1646, 0.7845, 0.3244], ["O", 0.1795, 0.6216, 0.6125], ["O", 0.1742, 0.6542, 0.7086], ["O", 0.7379, 0.1343, 0.7548], ["O", 0.0366, 0.4339, 0.3595], ["Zr", 0.3901, 0.5102, 0.8267], ["Zr", 0.8827, 0.0122, 0.3156], ["O", 0.0627, 0.8481, 0.4778], ["Al", 0.7891, 0.4702, 0.5627], ["Zr", 0.0863, 0.9687, 0.7716], ["Al", 0.9176, 0.3066, 0.3148], ["Al", 0.1517, 0.251, 0.27], ["Al", 0.7119, 0.9937, 0.4872], ["O", 0.3571, 0.3437, 0.7929], ["O", 0.6795, 0.2702, 0.6852], ["Zr", 0.7367, 0.5976, 0.7781], ["O", 0.8641, 0.5389, 0.7208], ["O", 0.8789, 0.3619, 0.5623], ["O", 0.1236, 0.661, 0.5254], ["O", 0.5733, 0.8274, 0.4604], ["O", 0.0465, 0.9929, 0.5586], ["Zr", 0.4129, 0.5342, 0.3508], ["Zr", 0.6416, 0.8425, 0.5952], ["O", 0.7848, 0.1665, 0.4557], ["O", 0.795, 0.01, 0.5496], ["O", 0.4326, 0.187, 0.3208], ["O", 0.7085, 0.3838, 0.4951], ["O", 0.6015, 0.6236, 0.8141], ["O", 0.2701, 0.1518, 0.4876], ["H", 0.5374, 0.4866, 0.2658], ["H", 0.835, 0.0092, 0.2201], ["H", 0.2387, 0.8436, 0.3019], ["H", 0.1751, 0.2388, 0.1853], ["H", 0.2753, 0.9893, 0.8378], ["H", 0.9863, 0.7462, 0.8246], ["H", 0.7694, 0.4242, 0.8506], ["H", 0.3474, 0.4296, 0.9259]]}, "structure_after_r2scan": {"lattice_angstrom": [[10.97, 0.0, 0.0], [-5.485, 9.5, 0.0], [0.0, 0.0, 26.866]], "sites_fractional": [["W", 0.2017, 0.6623, 0.0554], ["S", 0.8687, 0.3292, 0.9967], ["S", 0.8684, 0.3292, 0.1136], ["W", 0.3684, 0.9958, 0.0552], ["S", 0.0355, 0.6626, 0.9968], ["S", 0.0349, 0.6625, 0.1136], ["W", 0.2018, 0.1621, 0.0551], ["S", 0.8685, 0.8289, 0.9965], ["S", 0.8682, 0.8289, 0.1135], ["W", 0.3684, 0.4961, 0.055], ["S", 0.0353, 0.1627, 0.9967], ["S", 0.0341, 0.1618, 0.113], ["W", 0.5351, 0.8289, 0.0552], ["S", 0.2012, 0.4962, 0.9969], ["S", 0.2021, 0.4957, 0.1138], ["W", 0.536, 0.3291, 0.0547], ["S", 0.2018, 0.9956, 0.9967], ["S", 0.2017, 0.9958, 0.1137], ["W", 0.7017, 0.6625, 0.055], ["S", 0.3684, 0.3285, 0.997], ["S", 0.3703, 0.3298, 0.1129], ["W", 0.868, 0.9951, 0.0549], ["S", 0.535, 0.6626, 0.9966], ["S", 0.535, 0.6622, 0.1136], ["W", 0.702, 0.1623, 0.0551], ["S", 0.3682, 0.8288, 0.9969], ["S", 0.3686, 0.8293, 0.1136], ["W", 0.8686, 0.4959, 0.0551], ["S", 0.5353, 0.1618, 0.9965], ["S", 0.5355, 0.1627, 0.1135], ["W", 0.0351, 0.8292, 0.0551], ["S", 0.7024, 0.4963, 0.9964], ["S", 0.7018, 0.4957, 0.1134], ["W", 0.0353, 0.3296, 0.0552], ["S", 0.7015, 0.9954, 0.9966], ["S", 0.702, 0.9957, 0.1135], ["O", 0.3267, 0.6522, 0.3281], ["Al", 0.4083, 0.2946, 0.7426], ["O", 0.0773, 0.8574, 0.7067], ["O", 0.4342, 0.3614, 0.6798], ["Al", 0.7424, 0.8178, 0.6899], ["Zr", 0.6595, 0.4534, 0.6695], ["Zr", 0.4949, 0.5231, 0.5605], ["Al", 0.1621, 0.5086, 0.74], ["O", 0.4755, 0.457, 0.49], ["O", 0.2893, 0.7829, 0.4392], ["O", 0.6543, 0.7242, 0.5418], ["O", 0.1303, 0.2379, 0.4085], ["O", 0.3059, 0.5544, 0.4169], ["Zr", 0.936, 0.1504, 0.7406], ["O", 0.4063, 0.1032, 0.609], ["Zr", 0.6218, 0.3495, 0.32], ["O", 0.0751, 0.3267, 0.6001], ["O", 0.6859, 0.3895, 0.3878], ["Zr", 0.1819, 0.6366, 0.3768], ["Zr", 0.8874, 0.8441, 0.5212], ["O", 0.8398, 0.1331, 0.6668], ["O", 0.6143, 0.4465, 0.5913], ["O", 0.2916, 0.1084, 0.7386], ["O", 0.3155, 0.5706, 0.5152], ["Zr", 0.266, 0.3309, 0.4675], ["Zr", 0.2647, 0.1855, 0.3575], ["O", 0.784, 0.4539, 0.8196], ["O", 0.6892, 0.6414, 0.7071], ["O", 0.5984, 0.3849, 0.7533], ["O", 0.5915, 0.8455, 0.6789], ["O", 0.41, 0.8354, 0.5881], ["O", 0.7862, 0.8349, 0.6272], ["O", 0.2555, 0.5632, 0.7946], ["Zr", 0.7836, 0.3452, 0.7535], ["Zr", 0.2385, 0.3326, 0.6479], ["O", 0.8351, 0.9455, 0.465], ["O", 0.8671, 0.6459, 0.5373], ["Zr", 0.2421, 0.1074, 0.5648], ["O", 0.0143, 0.4758, 0.46], ["Zr", 0.2671, 0.0065, 0.6717], ["Zr", 0.0244, 0.6728, 0.6671], ["Al", 0.3847, 0.697, 0.463], ["O", 0.982, 0.3736, 0.7494], ["O", 0.8672, 0.9341, 0.7316], ["O", 0.1133, 0.2421, 0.7042], ["O", 0.1533, 0.8428, 0.6192], ["Al", 0.2242, 0.7818, 0.5715], ["O", 0.9816, 0.2383, 0.2732], ["O", 0.3043, 0.9515, 0.5345], ["Zr", 0.6149, 0.4724, 0.4377], ["O", 0.1675, 0.9358, 0.8297], ["O", 0.5895, 0.0668, 0.5188], ["O", 0.2285, 0.2747, 0.2141], ["O", 0.6351, 0.0624, 0.6114], ["O", 0.0796, 0.3032, 0.4954], ["O", 0.0201, 0.6825, 0.3971], ["O", 0.5816, 0.6141, 0.3943], ["O", 0.4791, 0.136, 0.4438], ["O", 0.0355, 0.1147, 0.7951], ["O", 0.9188, 0.7629, 0.8035], ["O", 0.9142, 0.864, 0.3592], ["O", 0.6959, 0.8925, 0.3513], ["O", 0.4004, 0.3576, 0.4016], ["Al", 0.6412, 0.2079, 0.4755], ["O", 0.8157, 0.9416, 0.2482], ["O", 0.8726, 0.17, 0.3602], ["O", 0.2793, 0.5132, 0.6914], ["O", 0.2747, 0.3595, 0.3143], ["O", 0.7758, 0.3289, 0.2938], ["O", 0.1959, 0.1265, 0.6386], ["O", 0.3398, 0.4729, 0.898], ["O", 0.3131, 0.3274, 0.5715], ["O", 0.8488, 0.537, 0.6274], ["Zr", 0.7395, 0.8097, 0.4068], ["O", 0.1024, 0.0952, 0.3067], ["O", 0.4045, 0.926, 0.6867], ["Zr", 0.9744, 0.2875, 0.4238], ["Zr", 0.1045, 0.4725, 0.5382], ["Zr", 0.2896, 0.9777, 0.4573], ["O", 0.7894, 0.6644, 0.4489], ["Zr", 0.621, 0.0572, 0.6873], ["Al", 0.4806, 0.0206, 0.5722], ["Zr", 0.3456, 0.7073, 0.6597], ["O", 0.1993, 0.9919, 0.391], ["O", 0.4558, 0.6285, 0.6148], ["Zr", 0.8634, 0.1902, 0.5947], ["Al", 0.058, 0.8368, 0.3647], ["O", 0.5696, 0.5077, 0.3011], ["Zr", 0.9691, 0.6397, 0.471], ["O", 0.1548, 0.7833, 0.3235], ["O", 0.1714, 0.6226, 0.6128], ["O", 0.1645, 0.654, 0.7091], ["O", 0.7284, 0.1349, 0.7549], ["O", 0.0306, 0.4352, 0.3608], ["Zr", 0.3817, 0.512, 0.8269], ["Zr", 0.8785, 0.0138, 0.3155], ["O", 0.0568, 0.8517, 0.4784], ["Al", 0.7803, 0.4725, 0.5626], ["Zr", 0.0752, 0.9694, 0.7717], ["Al", 0.9132, 0.3079, 0.316], ["Al", 0.1459, 0.2512, 0.2701], ["Al", 0.7031, 0.996, 0.4873], ["O", 0.3474, 0.348, 0.7916], ["O", 0.6686, 0.2702, 0.6857], ["Zr", 0.7277, 0.5983, 0.7788], ["O", 0.8546, 0.5386, 0.7204], ["O", 0.8693, 0.3632, 0.5627], ["O", 0.1184, 0.6635, 0.5255], ["O", 0.5646, 0.8296, 0.4616], ["O", 0.0369, 0.994, 0.5589], ["Zr", 0.4065, 0.5362, 0.3507], ["Zr", 0.6321, 0.843, 0.5953], ["O", 0.7761, 0.1689, 0.456], ["O", 0.7852, 0.0102, 0.5497], ["O", 0.4283, 0.1933, 0.3218], ["O", 0.6999, 0.3869, 0.4954], ["O", 0.5922, 0.6272, 0.8135], ["O", 0.2628, 0.1532, 0.4882], ["H", 0.5436, 0.5069, 0.2666], ["H", 0.8142, 0.9917, 0.2191], ["H", 0.2254, 0.8388, 0.2993], ["H", 0.1712, 0.2258, 0.1859], ["H", 0.2587, 0.0033, 0.8421], ["H", 0.9791, 0.7595, 0.8292], ["H", 0.8522, 0.4817, 0.8459], ["H", 0.3288, 0.3989, 0.92]]}, "definitions": "The barrier for holes is the channel's valence edge less the insulator's, and that for electrons is the insulator's conduction edge less the channel's. By our own rule, the glass's valence edge passes over one filled level for every 20 anions, which in oxides usually puts it 0.2 to 0.7 eV under the highest, and with nitrogen can put it further. Its conduction edge passes over up to as many empty levels that are spread over fewer than ten atoms.", "run_times": ["r²SCAN and HSE06 on the channel in our DFT code, 2 runs (3 to 12 atoms): 22 to 28 s each on 16 vCPUs (AMD EPYC, Intel Xeon).", "melt, quench and vibrations of the glass with PET-MAD, 6 runs (114 atoms): 1,701 to 1,749 s each on 4 vCPUs (AMD EPYC).", "r²SCAN relaxation of the glass in our DFT code, 6 runs (114 atoms): 88 to 669 s each on 16 vCPUs (AMD EPYC).", "levels of the glass in our DFT code, once with HSE06 and twice with dielectric-dependent PBE0, 6 runs (114 atoms): 209 to 320 s each on 16 vCPUs (AMD EPYC).", "melt and quench of the film with PET-MAD, 16 runs (126 atoms): 695 to 2,047 s each on 4 vCPUs (AMD EPYC, Intel Xeon).", "relaxation of the sheet on the film with PET-MAD and D3, 16 runs (162 atoms): 401 to 667 s each on 4 vCPUs (AMD EPYC).", "r²SCAN+rVV10 relaxation of the stack in our DFT code, 16 runs (162 atoms): 51 to 120 s each on 16 vCPUs (AMD EPYC, Intel Xeon)."]}